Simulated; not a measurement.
{"formula": "Ba3ZnRu2O9", "space_group": "P-3m1", "property": "lattice thermal conductivity", "of": {"temperature_K": 300}, "method": {"name": "the phonons' Boltzmann equation with three-phonon, four-phonon and isotope scattering but none by spins, and wave-like tunnelling between branches, on forces from r²SCAN", "program": "The DFT code, phono3py 4.13 and FourPhonon 1.3, with our own scripts for the force constants", "known_error": "In our test of r²SCAN near 300 K on 44 crystals that are bonded in three dimensions, it lay typically 13% above single crystals' measured values and 50% above polycrystals', and one in ten was off by a factor of 2. None of those was a metal or a magnet, or held hydrogen."}, "notes": ["The crystal is taken as perfectly ordered, and any mixing of its elements on one kind of site, as in a solid solution, would usually lower the conductivity, and greatly if their masses differ widely.", "The conductivity is a mean over directions, for the perfect lattice as it is at 0 K, whether or not that survives to this temperature.", "The force constants were fitted to the forces in 84 randomly displaced supercells, with Born charges found by perturbation theory with PBEsol+U, on the crystal as relaxed in that, with a U of 3.5 eV on Ru.", "The forces are those of the antiferromagnetic state that was calculated, at 0 K. Heat that the spins carry is left out, and so is their scattering of phonons. That scattering would lower the lattice's part, above all where the spins are disordered. In our test at 300 K, MnF₂, MnO and MnTe, and NiO and Fe₂O₃ with a U, came out at 0.7 to 1.4 times their measured conductivities, but Cr₂O₃ at 3.4 times.", "The strongest bonds set the cubic forces' share, which says little of a loosely held atom.", "The carriers' medians are weighted by the heat that each mode carries, and that of the free path needn't be the product of the other two. These medians follow whichever modes still carry the heat, so more scattering can raise them.", "Branches are counted from the lowest at each wavevector.", "The phonons' mesh has 567 wavevectors, and a listed mode's share of the heat is that of all its equivalent wavevectors together. The modes nearest Γ also stand for the longer waves that the mesh misses, so their shares, and those of the lowest frequencies, depend on the mesh.", "Tunnelling between branches is in the conductivity, and is left out of the shares of the heat and of the medians.", "An element's sites are numbered in the order in which the structure lists them.", "The heat capacity and the diffusivity too are the vibrations' alone.", "Wavevectors q are in the reciprocal axes of the conventional cell.", "The remaining notes are on the crystal's structure and ground state.", "r²SCAN can choose the wrong magnetic order, or give one to a crystal that really has none."], "caution": "The crystal's structure or ground state is in some doubt; see the notes after the results.", "structure": {"cell": {"a": 5.697, "c": 6.983}, "sites": [["Ba", "1a", 0, 0, 0], ["Ba", "2d", "1/3", "2/3", 0.3358], ["Zn", "1b", 0, 0, 0.5], ["Ru", "2d", "1/3", "2/3", 0.8307], ["O", "3e", 0.5, 0, 0], ["O", "6i", 0.1733, 0.8267, 0.6762]], "relaxed_in": "r²SCAN", "starting_structure": "a calculated one from the Alexandria database"}, "values": {"conductivity_W_per_m_K": 4.3, "conductivity_by_axis_W_per_m_K": {"a": 4.4, "b": 4.4, "c": 4.0}, "isotopically_pure_conductivity_W_per_m_K": 4.3, "conductivity_in_100_nm_grains_W_per_m_K": 3.3, "conductivity_by_axis_within_one_100_nm_grain_W_per_m_K": {"a": 3.4, "b": 3.4, "c": 3.0}, "frequency_below_which_heat_is_carried_in_100_nm_grains_cm-1": {"50%": 85, "90%": 258}, "percent_of_heat_by_the_lowest_three_branches_in_100_nm_grains": 58, "lattice_thermal_diffusivity_mm2_per_s": 1.6, "isochoric_heat_capacity_MJ_per_m3_K": 2.61, "heat_carriers": {"median_free_path_nm": 21, "median_speed_km_per_s": 2.9, "median_lifetime_ps": 6.2, "percent_of_heat_capacity_that_carries_half_the_heat": 0.97}, "frequency_below_which_heat_is_carried_cm-1": {"50%": 69, "90%": 212}, "percent_of_heat_by_frequency_cm-1": {"0 to 50": 34, "50 to 100": 35, "100 to 150": 9, "150 to 200": 11, "200 to 250": 3, "250 to 300": 1, "300 to 350": 2, "over 350": 5}, "percent_of_heat_by_branch": {"1": 17, "2": 26, "3": 25, "4": 2, "5": 3, "6": 1, "7 to 45": 27}, "modes_that_carry_the_most_heat": [{"branch": 3, "at": "q = (1/9, 0, 0)", "equivalent_wavevectors": 6, "frequency_cm-1": 45, "speed_km_per_s": 5.9, "lifetime_ps": 20, "percent_of_heat": 7.4}, {"branch": 3, "at": "q = (0, 0, 1/7)", "equivalent_wavevectors": 2, "frequency_cm-1": 42, "speed_km_per_s": 6.0, "lifetime_ps": 31, "percent_of_heat": 3.9}, {"branch": 3, "at": "q = (1/9, 0, 1/7)", "equivalent_wavevectors": 6, "frequency_cm-1": 60, "speed_km_per_s": 5.6, "lifetime_ps": 12, "percent_of_heat": 3.4}, {"branch": 2, "at": "q = (1/9, 0, 0)", "equivalent_wavevectors": 6, "frequency_cm-1": 25, "speed_km_per_s": 3.4, "lifetime_ps": 28, "percent_of_heat": 3.4}, {"branch": 1, "at": "q = (0, 1/9, 1/7)", "equivalent_wavevectors": 6, "frequency_cm-1": 36, "speed_km_per_s": 3.4, "lifetime_ps": 30, "percent_of_heat": 3.1}, {"branch": 2, "at": "q = (0, 1/9, 1/7)", "equivalent_wavevectors": 6, "frequency_cm-1": 36, "speed_km_per_s": 3.5, "lifetime_ps": 28, "percent_of_heat": 3.0}, {"branch": 2, "at": "q = (1/9, 0, 1/7)", "equivalent_wavevectors": 6, "frequency_cm-1": 35, "speed_km_per_s": 3.5, "lifetime_ps": 21, "percent_of_heat": 2.3}, {"branch": 3, "at": "q = (1/9, 1/9, 1/7)", "equivalent_wavevectors": 12, "frequency_cm-1": 83, "speed_km_per_s": 4.8, "lifetime_ps": 6.2, "percent_of_heat": 2.0}], "heat_capacity_weighted_anharmonic_linewidth_percent_of_frequency": 2.0, "cubic_forces_at_classical_thermal_displacements_percent_of_harmonic": 16, "four_phonon_percent_of_heat_carrying_phonons_scattering": 7, "tunnelling_percent_of_conductivity": 9}, "ground_state": {"method": "r²SCAN", "program": "dft", "energy_above_hull_meV_per_atom": 10, "magnetic_order": "antiferromagnetic"}, "notes_on_the_results": {"notes": ["The conductivity would be 8% higher without four-phonon scattering, and 1% higher in the relaxation-time approximation.", "Our own correction for the longest sound waves, which phono3py's mesh samples poorly, gives 12% of the conductivity.", "The grains' walls are taken to scatter every phonon. The conductivity in grains includes 0.40 W/(m K) of tunnelling, which was calculated again with the walls' scattering added to the modes' widths. The values by axis within one grain include tunnelling.", "Tunnelling isn't calculated again for the mean values without four-phonon scattering and with one isotope of each element, but is held at 0.40 W/(m K).", "By the fitted force constants, the lowest optical mode at Γ is 109 cm⁻¹, moving the atoms mostly along c, with 87% of its kinetic energy on Ba (59% on Ba1 and 28% on Ba2) and 10% on Zn; and the lowest mode of the waves that double the cell, at A, is 61 cm⁻¹, moving the atoms mostly perpendicular to c, with 55% of its kinetic energy on Ba (35% on Ba1 and 20% on Ba2), 28% on Ru and 18% on O. A mode can be low because its atoms are heavy, so these shares needn't show which atom is held most loosely.", "A separate calculation of its harmonic spectrum, by frozen waves, found no imaginary mode at its own wavevectors.", "The remaining notes are on the crystal's structure and ground state.", "The crystal lies 10 meV per atom above another structure of this formula, one from the Materials Project in space group P6_3/mmc.", "Without a U, the gap in r²SCAN of a compound with moments on an open d shell can be several times too narrow.", "The ground state leaves out spin–orbit coupling, which is strong on Ru, and can change or remove the moments, and with them the order and any gap."]}, "run_times": {"this_property": ["Drawing of randomly displaced supercells: 1 s on 4 vCPUs (AMD EPYC).", "r²SCAN single point, 88 runs (spin-polarised): from 13 s (45 atoms, 2×2×2 k-mesh) to 1.8 min (75 atoms, 18 k-points) on 16 vCPUs (Intel Xeon), summing to 54 min.", "PBEsol+U single point, 2 runs (15 atoms, spin-polarised): 28 s (4×4×4 k-mesh) and 53 s (243 k-points) on 4 vCPUs (Intel Xeon).", "PBEsol+U relaxation (15 atoms, 4×4×4 k-mesh, spin-polarised, 5 steps): 46 s on 4 vCPUs (Intel Xeon).", "PBEsol+U single point with band energies (15 atoms, 243 k-points, bands at 40 k-points, spin-polarised): 21 s on 16 vCPUs (Intel Xeon).", "PBEsol+U single point with band energies (15 atoms, 243 k-points, bands at 12 k-points, spin-polarised): 71 s on 4 vCPUs (Intel Xeon).", "PBEsol+U DFPT permittivity and Born charges with their ground state (15 atoms, 144 k-points, further k-points of its own for the field's response, spin-polarised): 54 s on 16 vCPUs (Intel Xeon).", "phono3py and FourPhonon, phonon Boltzmann transport with three-phonon scattering and randomly sampled four-phonon processes, after a fit of force constants to given forces (15 atoms, 567 three-phonon q-points): 4.6 min on 16 vCPUs (AMD EPYC).", "Together these used 16 vCPU-hours."]}}